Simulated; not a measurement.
{"formula": "Tb10B2Br15", "space_group": "P-1", "property": "relaxed structure and formation energy", "method": {"name": "r²SCAN+rVV10", "program": "our DFT code", "known_error": "On compounds with a large volume per atom in our tests, it missed measured formation enthalpies by 0.06 eV per atom and volumes by 1.7% on average. Its competing phases and elements may have used any of our builds. Put on one zero, their energies agreed within 0.13 meV per atom in nine of ten, but about one magnetic run in fifty ended in another state."}, "notes": ["A learned potential took the relaxation's first steps, and DFT finished it. No distortion of lower symmetry was looked for, except any that an order of spins or orbitals brings, so the crystal may be unstable against one.", "The hull is built from a list of measured and predicted phases of these elements, in the same method. Most of those were relaxed by a learned potential and then loosely by DFT, which in a few left the potential's cell as it was.", "The states at the Fermi level are averaged over about 0.1 eV.", "A label such as Tb1 counts that element's sites, in the structure's order.", "Our list of phases has no other structure of this formula, so none was compared.", "Tb is calculated as trivalent, with its 4f electrons held in the core, so their moment and levels are left out. Its PAW file is pslibrary's, regenerated with an added f projector that was set by agreement with VASP.", "Holding 4f in the core leaves false steps in formation energy from one lanthanide to the next. The energy above the hull mostly cancels these steps. A frozen 4f shell overstates the lanthanides' contraction."], "values": {"formation_energy_eV_per_atom": -1.782, "energy_above_hull_meV_per_atom": 0, "band_gap_eV": 0.0, "states_at_fermi_level_per_eV_per_atom": 0.3, "unenhanced_sommerfeld_coefficient_mJ_per_K2_per_mol_of_atoms": 0.7, "density_g_per_cm3": 6.18, "volume_Å3_per_atom": 27.98, "magnetic_order_without_4f_moments": "none", "dimensions_of_bonding": 3, "is_polar": false, "nearest_neighbours_Å": {"Tb–B": 2.48, "Tb–Br": 2.83}, "neighbours": {"Tb1": "1 B at 2.48 Å, 5 Br at 2.83 to 3.03 Å and 4 Tb at 3.60 to 3.70 Å [TbBBr₅ octahedron, angles 82 to 98°]", "Tb2": "2 B at 2.65 and 2.67 Å, 4 Br (2 at 2.93, 1 at 3.01 and 1 at 3.03 Å) and 7 Tb at 3.41 to 3.77 Å [TbB₂Br₄ octahedron, angles 79 to 100°]", "Tb3": "1 B at 2.48 Å, 5 Br at 2.83 to 3.01 Å and 3 Tb (1 at 3.59, 1 at 3.62 and 1 at 3.66 Å) [TbBBr₅ octahedron, angles 81 to 97°]", "Tb4 and Tb5": "1 B at 2.53 to 2.54 Å, 5 Br at 2.84 to 3.05 Å and 5 Tb at 3.56 to 3.73 Å [TbBBr₅ octahedron, angles 82 to 101°]", "B": "6 Tb at 2.48 to 2.67 Å", "Br1 and Br5": "4 Tb at 2.88 to 3.03 Å", "Br2 and Br8": "3 Tb at 2.84 to 3.05 Å", "Br3 and Br7": "3 Tb at 2.83 to 3.04 Å", "Br4 and Br6": "3 Tb at 2.84 to 2.93 Å"}, "lowest_mixture_of_other_formulas": [{"formula": "Tb4BBr5", "space_group": "C2/m", "share_of_atoms": 0.741, "formation_energy_eV_per_atom": -1.664, "structure_is_from": "OQMD"}, {"formula": "Tb2Br5", "space_group": "P2_1/m", "share_of_atoms": 0.259, "formation_energy_eV_per_atom": -2.066, "structure_is_by_analogy": true}], "energy_above_that_mixture_meV_per_atom": -14}, "measured": ["Measured at an unlisted temperature: a = 8.939 Å, b = 9.788 Å, c = 10.502 Å, α = 91.19°, β = 114.51° and γ = 111.10° (Mattausch et al., Zeitschrift für anorganische und allgemeine Chemie, 2000; COD 1510773). The relaxed volume is 1.1% smaller. In the measured cell, the relaxed fractional coordinates put every atom within 0.05 Å of its measured place.", "Measured: volume 28.30 Å³/atom (diffraction)."], "structure": {"cell": {"a": 8.92, "b": 9.689, "c": 10.494, "alpha": 91.09, "beta": 114.54, "gamma": 110.93}, "sites": [["Tb", "2i", 0.1983, 0.5876, 0.7199], ["Tb", "2i", 0.2751, 0.9243, 0.9505], ["Tb", "2i", 0.3246, 0.2568, 0.1807], ["Tb", "2i", 0.4159, 0.9625, 0.6747], ["Tb", "2i", 0.4747, 0.2972, 0.9024], ["B", "2i", 0.4671, 0.8168, 0.8753], ["Br", "1a", 0, 0, 0], ["Br", "2i", 0.0627, 0.348, 0.2326], ["Br", "2i", 0.1139, 0.7038, 0.4655], ["Br", "2i", 0.1569, 0.0571, 0.698], ["Br", "2i", 0.2244, 0.4077, 0.9413], ["Br", "2i", 0.2811, 0.7562, 0.1802], ["Br", "2i", 0.3568, 0.1158, 0.4186], ["Br", "2i", 0.4059, 0.4573, 0.6496]], "relaxed_in": "r²SCAN+rVV10", "before_relaxation": {"source": "a measured one from the Crystallography Open Database", "space_group": "P-1", "cell": {"a": 8.939, "b": 9.788, "c": 10.502, "alpha": 91.19, "beta": 114.51, "gamma": 111.1}, "sites": [["Tb", "2i", 0.1971, 0.5898, 0.7215], ["Tb", "2i", 0.2747, 0.9246, 0.951], ["Tb", "2i", 0.326, 0.2546, 0.1812], ["Tb", "2i", 0.4135, 0.9595, 0.6726], ["Tb", "2i", 0.4747, 0.2948, 0.9027], ["B", "2i", 0.4671, 0.8171, 0.8737], ["Br", "1a", 0, 0, 0], ["Br", "2i", 0.0636, 0.3457, 0.2301], ["Br", "2i", 0.1112, 0.7, 0.4641], ["Br", "2i", 0.1576, 0.0564, 0.6978], ["Br", "2i", 0.2284, 0.4088, 0.9426], ["Br", "2i", 0.2838, 0.7592, 0.1819], ["Br", "2i", 0.3576, 0.1156, 0.4202], ["Br", "2i", 0.4057, 0.4579, 0.6537]]}}, "notes_on_the_results": {"notes": ["Through its 4 to 5 Br, each Tb shares edges with 1 to 4 Tb, and corners with 4 to 8 Tb (Tb–Br–Tb 76 to 180°). That count leaves out B.", "The formation energy is relative to hcp Tb (taken without spin, though weak 5d moments would lower that metal by about 20 meV per atom in r²SCAN with 4f frozen), α-rhombohedral B and solid Br₂.", "No lower state came from starting with parallel spins."]}, "run_times": {"relaxation_and_ground_state": ["The learned potential PET-OMat, first guess at the structure, which DFT may not use (27 atoms): 10 s on 4 vCPUs (Intel Xeon).", "Our DFT code, r²SCAN+rVV10 single point, 5 runs (27 atoms): from 16 s (36 k-points, light settings) to 41 s (144 k-points) on 16 vCPUs (AMD EPYC), summing to 2.4 min.", "Our DFT code, r²SCAN+rVV10 relaxation (27 atoms, 60 k-points, 6 steps): 49 s on 16 vCPUs (AMD EPYC).", "Our DFT code, r²SCAN+rVV10 single point with band energies (27 atoms, 80 k-points, bands at 194 k-points): 64 s on 16 vCPUs (AMD EPYC).", "Together these used 69 vCPU-minutes."]}}